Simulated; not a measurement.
{"material": "BaTiO₃/PbSnO₃ on La₀.₅Bi₀.₅Sc₀.₅In₀.₅O₃(001)", "family": "junctions of perovskite oxides", "design": {"substrate": "La0.5Bi0.5Sc0.5In0.5O3", "face": "001", "first": "BaTiO3", "second": "PbSnO3"}, "junction": "BaTiO₃/PbSnO₃ on La₀.₅Bi₀.₅Sc₀.₅In₀.₅O₃(001)", "structure": "perovskite", "substrate": "La₀.₅Bi₀.₅Sc₀.₅In₀.₅O₃", "face": "(001)", "method": {"program": "dft", "version": "0.2.0 for most permittivities and relaxations of superlattices", "settings": "PAW at 520 eV. Each layer is relaxed in r²SCAN as a strained bulk crystal. Its band edges are those of a dielectric-dependent hybrid, which is PBE0 with its share of exact exchange set once to the inverse of the layer's electronic permittivity in r²SCAN. r²SCAN adds the shifts from a finer k-mesh and from spin–orbit coupling. The potentials at the atoms of an r²SCAN superlattice line up the two layers, whose middles are held while the interfaces relax, and the barriers are the mean of its two interfaces'."}, "check_against_measurements": {"summary": "The barrier for holes was compared with five measured junctions (Schafranek et al., 2011; Treske et al., 2015; Baniecki et al., 2017; Kim et al., 2019; Hoffmann et al., 2026), which are too few for a verdict. Two of the five are photoemission values that their authors think 0.3 and 0.4 eV too small, and two more junctions were left out since laboratories disagree. Its mean error was 0.58 eV in a value, more than the measured values' mean size of 0.34 eV, and 0.43 eV in a change between two junctions, which beats predicting no change (0.73 eV) only through one of the five. Two barriers calculated as 1.1 eV were measured as 0.16 and 0.30 eV, and one calculated as −0.54 eV as 0.15 eV. HSE06, which hadn't been chosen beforehand, did better on the same five, with 0.37 eV in a value and 0.16 eV in a change. The barrier for electrons did worse than predicting no change, with a mean error of 1.2 eV on six junctions, whose values were derived from valence offsets and gaps, or from tunnelling fits that their authors call underestimates (Kim et al., 2017 and 2019; Cho et al., 2021). Alloys and the gaps are unchecked.", "properties": {"barrier for holes": {"bar": "missed, with too few cases, an error in a change of 0.43 eV, against a bar of 0.35 and 0.73 for predicting no change, and an error in a value of 0.58 eV, against a bar of 0.17", "least_change_taken_as_resolved": "0.75 eV"}}, "failed": {"barrier for electrons": "an error in a change of 0.83 eV, against a bar of 0.13 and 0.27 for predicting no change"}}, "warnings": "An alloy is one small ordered cell, the interfaces are undoped, and the atoms don't vibrate. Whether a layer could be grown, or would relax its strain, separate or take another structure, is untested. Each bulk layer keeps a centre of inversion, so a ferroelectric is calculated unpolarised. The superlattice's free planes can polarise. In five junctions with a titanate, barring their moves in the plane changed the r²SCAN line-up by up to 0.05 eV. Relaxed in the DFT code's r²SCAN, eleven alloys' lattice constants lay from 0.1% below to 0.8% above the interpolated ones, so an alloy's strains can be out by that much. Two B cations in equal amounts are in rock-salt order, whose gap may be far from a random alloy's. The layers share an AO plane at one interface and a BO₂ plane at the other, and the barriers are the mean of the two. Those planes leave no charge even where the cations' valences differ, so any electron gas is left out.", "definitions": "The barrier for electrons is the second layer's conduction edge less the first's, and that for holes is the first's valence edge less the second's. Of the four methods, the last is the result, and the only one that the check against measurements speaks of. The substrate only sets the lattice in the plane. Strain is positive under tension, against a lattice that in an alloy is interpolated linearly between calculated ones.", "barriers_from_the_first_layer_into_the_second_eV": {"r²SCAN": {"electrons": 0.413, "holes": -0.263}, "HSE06": {"electrons": 0.206, "holes": -0.42}, "dielectric-dependent hybrid": {"electrons": 0.252, "holes": -0.298}, "that hybrid with spin–orbit coupling": {"electrons": 0.223, "holes": -0.281}}, "calculated_alignment": "staggered (type II)", "layers": [{"material": "BaTiO₃", "is_an_ordered_model_of_an_alloy": false, "strains_along_the_cell_vectors_in_the_plane_percent": [2.05, 2.05], "principal_strains_in_the_plane_percent": [2.05, 2.05], "strain_along_the_growth_percent": -1.39, "mean_bonds_A": {"Ti–O": 2.015}, "mean_B_O_B_angles_degrees": {"in the plane": 180.0, "across the plane": 180.0}, "electronic_permittivity_r2scan": 6.08, "share_of_exact_exchange": 0.164, "orbitals_of_the_edges_r2scan": {"valence": {"O 2p": 0.998}, "conduction": {"Ti 3d": 1.0}}, "gap_eV": {"r²SCAN": 2.037, "HSE06": 3.089, "dielectric-dependent hybrid": 3.063, "that hybrid with spin–orbit coupling": 3.058}, "structure_before_relaxing_A": {"symbols": ["O", "O", "O", "O", "O", "O", "O", "O", "O", "O", "O", "O", "Ti", "Ti", "Ti", "Ti", "Ba", "Ba", "Ba", "Ba"], "cell": [[5.765, 0.0, 0.0], [0.0, 5.765, 0.0], [0.0, 0.0, 7.89117]], "positions": [[1.297125, 1.585375, -0.197301], [4.179625, 1.297125, 0.197301], [1.585375, 4.467875, -0.197301], [4.467875, 4.179625, 0.197301], [0.288218, 0.0, 1.972793], [2.594282, 2.8825, 1.972793], [1.297125, 1.585375, 4.142886], [4.179625, 1.297125, 3.748284], [1.585375, 4.467875, 4.142886], [4.467875, 4.179625, 3.748284], [-0.288218, 0.0, 5.918378], [3.170718, 2.8825, 5.918378], [0.0, 0.0, 0.0], [2.8825, 2.8825, 0.0], [0.0, 0.0, 3.945585], [2.8825, 2.8825, 3.945585], [2.8825, 0.0, 1.972793], [0.0, 2.8825, 1.972793], [2.8825, 0.0, 5.918378], [0.0, 2.8825, 5.918378]]}, "structure_after_relaxing_A": {"symbols": ["O", "O", "O", "O", "O", "O", "O", "O", "O", "O", "O", "O", "Ti", "Ti", "Ti", "Ti", "Ba", "Ba", "Ba", "Ba"], "cell": [[5.765, 0.0, 0.0], [0.0, 5.765, 0.0], [0.0, 0.0, 7.8767]], "positions": [[1.441322, 1.441287, 7.876518], [4.323822, 1.441213, 0.000182], [1.441178, 4.323787, 7.876518], [4.323678, 4.323713, 0.000182], [0.000265, -3.9e-05, 1.969175], [2.882235, 2.882461, 1.969175], [1.441322, 1.441287, 3.938532], [4.323822, 1.441213, 3.938168], [1.441178, 4.323787, 3.938532], [4.323678, 4.323713, 3.938168], [5.764735, 3.9e-05, 5.907525], [2.882765, 2.882539, 5.907525], [-0.0, 0.0, 0.0], [2.8825, 2.8825, 0.0], [-0.0, -0.0, 3.93835], [2.8825, 2.8825, 3.93835], [2.882495, -1.3e-05, 1.969175], [5e-06, 2.882487, 1.969175], [2.882505, 1.3e-05, 5.907525], [-5e-06, 2.882513, 5.907525]]}}, {"material": "PbSnO₃", "is_an_ordered_model_of_an_alloy": false, "strains_along_the_cell_vectors_in_the_plane_percent": [0.1, 0.1], "principal_strains_in_the_plane_percent": [0.1, 0.1], "strain_along_the_growth_percent": -0.34, "mean_bonds_A": {"Sn–O": 2.067}, "mean_B_O_B_angles_degrees": {"in the plane": 160.5, "across the plane": 159.1}, "electronic_permittivity_r2scan": 5.58, "share_of_exact_exchange": 0.179, "orbitals_of_the_edges_r2scan": {"valence": {"O 2p": 0.795, "Pb 6s": 0.192, "Pb 6p": 0.006}, "conduction": {"O 2s": 0.124, "O 2p": 0.265, "Sn 5s": 0.56, "Pb 6s": 0.045, "Pb 6p": 0.006}}, "gap_eV": {"r²SCAN": 2.188, "HSE06": 2.874, "dielectric-dependent hybrid": 3.018, "that hybrid with spin–orbit coupling": 3.0}, "structure_before_relaxing_A": {"symbols": ["O", "O", "O", "O", "O", "O", "O", "O", "O", "O", "O", "O", "Sn", "Sn", "Sn", "Sn", "Pb", "Pb", "Pb", "Pb"], "cell": [[5.765, 0.0, 0.0], [0.0, 5.765, 0.0], [0.0, 0.0, 8.138913]], "positions": [[1.297125, 1.585375, -0.203484], [4.179625, 1.297125, 0.203484], [1.585375, 4.467875, -0.203484], [4.467875, 4.179625, 0.203484], [0.288234, 0.0, 2.034728], [2.594266, 2.8825, 2.034728], [1.297125, 1.585375, 4.272941], [4.179625, 1.297125, 3.865972], [1.585375, 4.467875, 4.272941], [4.467875, 4.179625, 3.865972], [-0.288234, 0.0, 6.104185], [3.170734, 2.8825, 6.104185], [0.0, 0.0, 0.0], [2.8825, 2.8825, 0.0], [0.0, 0.0, 4.069457], [2.8825, 2.8825, 4.069457], [2.8825, 0.0, 2.034728], [0.0, 2.8825, 2.034728], [2.8825, 0.0, 6.104185], [0.0, 2.8825, 6.104185]]}, "structure_after_relaxing_A": {"symbols": ["O", "O", "O", "O", "O", "O", "O", "O", "O", "O", "O", "O", "Sn", "Sn", "Sn", "Sn", "Pb", "Pb", "Pb", "Pb"], "cell": [[5.765, 0.0, 0.0], [0.0, 5.765, 0.0], [0.0, 0.0, 8.116503]], "positions": [[1.309471, 1.570675, 7.818722], [4.191971, 1.311825, 0.297781], [1.573029, 4.453175, 7.818722], [4.455529, 4.194325, 0.297781], [0.372461, 0.032362, 2.029126], [2.510039, 2.914862, 2.029126], [1.309471, 1.570675, 4.356033], [4.191971, 1.311825, 3.76047], [1.573029, 4.453175, 4.356033], [4.455529, 4.194325, 3.76047], [5.392539, -0.032362, 6.087378], [3.254961, 2.850138, 6.087378], [0.0, 0.0, 0.0], [2.8825, 2.8825, 0.0], [0.0, 0.0, 4.058252], [2.8825, 2.8825, 4.058252], [2.935856, -0.0703, 2.029126], [-0.053356, 2.8122, 2.029126], [2.829144, 0.0703, 6.087378], [0.053356, 2.9528, 6.087378]]}}], "superlattice": {"thicknesses_A": {"BaTiO₃": 21.7, "PbSnO₃": 26.4}, "atoms_held": [1, 3, 6, 8, 11, 14, 17, 20, 23, 26, 29, 31, 34, 36, 39, 42, 45, 48, 51, 53, 56, 59, 63, 66, 70, 73, 76, 79, 82, 85, 89, 92, 95, 98, 102, 105, 108, 111, 115, 118], "structure_before_relaxing_A": {"symbols": ["O", "O", "O", "O", "O", "O", "O", "O", "O", "O", "O", "O", "O", "O", "O", "O", "O", "O", "O", "O", "O", "O", "O", "O", "O", "O", "O", "O", "O", "O", "O", "O", "O", "Ti", "Ti", "Ti", "Ti", "Ti", "Ti", "Ti", "Ti", "Ti", "Ti", "Ti", "Ba", "Ba", "Ba", "Ba", "Ba", "Ba", "Ba", "Ba", "Ba", "Ba", "Ba", "O", "O", "O", "O", "O", "O", "O", "O", "O", "O", "O", "O", "O", "O", "O", "O", "O", "O", "O", "O", "O", "O", "O", "O", "O", "O", "O", "O", "O", "O", "O", "O", "O", "O", "O", "O", "O", "O", "O", "Sn", "Sn", "Sn", "Sn", "Sn", "Sn", "Sn", "Sn", "Sn", "Sn", "Sn", "Sn", "Sn", "Pb", "Pb", "Pb", "Pb", "Pb", "Pb", "Pb", "Pb", "Pb", "Pb", "Pb", "Pb", "Pb"], "cell": [[5.765, 0.0, 0.0], [0.0, 5.765, 0.0], [0.0, 0.0, 48.03956]], "positions": [[1.441322, 1.441287, 48.039378], [1.441322, 1.441287, 7.876518], [1.441322, 1.441287, 15.753218], [4.323822, 1.441213, 7.876882], [4.323822, 1.441213, 15.753582], [1.441178, 4.323787, 48.039378], [1.441178, 4.323787, 7.876518], [1.441178, 4.323787, 15.753218], [4.323678, 4.323713, 7.876882], [4.323678, 4.323713, 15.753582], [0.000265, 5.764961, 1.969175], [0.000265, 5.764961, 9.845875], [0.000265, 5.764961, 17.722575], [2.882235, 2.882461, 1.969175], [2.882235, 2.882461, 9.845875], [2.882235, 2.882461, 17.722575], [1.441322, 1.441287, 3.938532], [1.441322, 1.441287, 11.815232], [1.441322, 1.441287, 19.691932], [4.323822, 1.441213, 3.938168], [4.323822, 1.441213, 11.814868], [4.323822, 1.441213, 19.691568], [1.441178, 4.323787, 3.938532], [1.441178, 4.323787, 11.815232], [1.441178, 4.323787, 19.691932], [4.323678, 4.323713, 3.938168], [4.323678, 4.323713, 11.814868], [4.323678, 4.323713, 19.691568], [5.764735, 3.9e-05, 5.907525], [5.764735, 3.9e-05, 13.784225], [2.882765, 2.882539, 5.907525], [2.882765, 2.882539, 13.784225], [2.882765, 2.882539, 21.660925], [0.0, 0.0, -0.0], [0.0, 0.0, 7.8767], [0.0, 0.0, 15.7534], [2.8825, 2.8825, 7.8767], [2.8825, 2.8825, 15.7534], [0.0, 0.0, 3.93835], [0.0, 0.0, 11.81505], [0.0, 0.0, 19.69175], [2.8825, 2.8825, 3.93835], [2.8825, 2.8825, 11.81505], [2.8825, 2.8825, 19.69175], [2.882495, 5.764987, 1.969175], [2.882495, 5.764987, 9.845875], [2.882495, 5.764987, 17.722575], [5e-06, 2.882487, 1.969175], [5e-06, 2.882487, 9.845875], [5e-06, 2.882487, 17.722575], [2.882505, 1.3e-05, 5.907525], [2.882505, 1.3e-05, 13.784225], [5.764995, 2.882513, 5.907525], [5.764995, 2.882513, 13.784225], [5.764995, 2.882513, 21.660925], [1.309471, 1.570675, 23.392269], [1.309471, 1.570675, 31.508772], [1.309471, 1.570675, 39.625276], [4.191971, 1.311825, 23.987832], [4.191971, 1.311825, 32.104334], [4.191971, 1.311825, 40.220838], [4.191971, 1.311825, 0.297781], [1.573029, 4.453175, 23.392269], [1.573029, 4.453175, 31.508772], [1.573029, 4.453175, 39.625276], [4.455529, 4.194325, 23.987832], [4.455529, 4.194325, 32.104334], [4.455529, 4.194325, 40.220838], [4.455529, 4.194325, 0.297781], [0.372461, 0.032362, 25.719176], [0.372461, 0.032362, 33.83568], [0.372461, 0.032362, 41.952182], [2.510039, 2.914862, 25.719176], [2.510039, 2.914862, 33.83568], [2.510039, 2.914862, 41.952182], [1.309471, 1.570675, 28.046083], [1.309471, 1.570675, 36.162586], [1.309471, 1.570675, 44.27909], [4.191971, 1.311825, 27.45052], [4.191971, 1.311825, 35.567024], [4.191971, 1.311825, 43.683526], [1.573029, 4.453175, 28.046083], [1.573029, 4.453175, 36.162586], [1.573029, 4.453175, 44.27909], [4.455529, 4.194325, 27.45052], [4.455529, 4.194325, 35.567024], [4.455529, 4.194325, 43.683526], [5.392539, 5.732638, 21.660925], [5.392539, 5.732638, 29.777428], [5.392539, 5.732638, 37.893932], [5.392539, 5.732638, 46.010434], [3.254961, 2.850138, 29.777428], [3.254961, 2.850138, 37.893932], [3.254961, 2.850138, 46.010434], [0.0, 0.0, 23.69005], [0.0, 0.0, 31.806554], [0.0, 0.0, 39.923056], [2.8825, 2.8825, 23.69005], [2.8825, 2.8825, 31.806554], [2.8825, 2.8825, 39.923056], [2.8825, 2.8825, -0.0], [0.0, 0.0, 27.748302], [0.0, 0.0, 35.864806], [0.0, 0.0, 43.981308], [2.8825, 2.8825, 27.748302], [2.8825, 2.8825, 35.864806], [2.8825, 2.8825, 43.981308], [2.935856, 5.6947, 25.719176], [2.935856, 5.6947, 33.83568], [2.935856, 5.6947, 41.952182], [5.711644, 2.8122, 25.719176], [5.711644, 2.8122, 33.83568], [5.711644, 2.8122, 41.952182], [2.829144, 0.0703, 21.660925], [2.829144, 0.0703, 29.777428], [2.829144, 0.0703, 37.893932], [2.829144, 0.0703, 46.010434], [0.053356, 2.9528, 29.777428], [0.053356, 2.9528, 37.893932], [0.053356, 2.9528, 46.010434]]}, "structure_after_relaxing_A": {"symbols": ["O", "O", "O", "O", "O", "O", "O", "O", "O", "O", "O", "O", "O", "O", "O", "O", "O", "O", "O", "O", "O", "O", "O", "O", "O", "O", "O", "O", "O", "O", "O", "O", "O", "Ti", "Ti", "Ti", "Ti", "Ti", "Ti", "Ti", "Ti", "Ti", "Ti", "Ti", "Ba", "Ba", "Ba", "Ba", "Ba", "Ba", "Ba", "Ba", "Ba", "Ba", "Ba", "O", "O", "O", "O", "O", "O", "O", "O", "O", "O", "O", "O", "O", "O", "O", "O", "O", "O", "O", "O", "O", "O", "O", "O", "O", "O", "O", "O", "O", "O", "O", "O", "O", "O", "O", "O", "O", "O", "O", "Sn", "Sn", "Sn", "Sn", "Sn", "Sn", "Sn", "Sn", "Sn", "Sn", "Sn", "Sn", "Sn", "Pb", "Pb", "Pb", "Pb", "Pb", "Pb", "Pb", "Pb", "Pb", "Pb", "Pb", "Pb", "Pb"], "cell": [[5.765, 0.0, 0.0], [0.0, 5.765, 0.0], [0.0, 0.0, 48.03956]], "positions": [[1.436939, 1.389846, 47.90806], [1.441322, 1.441287, 7.876518], [1.369958, 1.39513, 15.756604], [4.323822, 1.441213, 7.876882], [4.253917, 1.486365, 15.765999], [1.461707, 4.359638, 47.899411], [1.441178, 4.323787, 7.876518], [1.37144, 4.367265, 15.751475], [4.323678, 4.323713, 7.876882], [4.25542, 4.279685, 15.762113], [0.049073, 5.741587, 1.960131], [0.000265, 5.764961, 9.845875], [-0.036203, 5.754125, 17.730271], [2.849368, 2.837776, 1.999027], [2.882235, 2.882461, 9.845875], [2.812315, 2.887954, 17.720064], [1.400313, 1.371175, 3.956418], [1.441322, 1.441287, 11.815232], [1.370175, 1.388614, 19.701915], [4.373063, 1.37006, 3.927728], [4.323822, 1.441213, 11.814868], [4.256302, 1.483667, 19.643683], [1.488356, 4.255626, 3.955177], [1.441178, 4.323787, 11.815232], [1.365764, 4.35569, 19.719181], [4.282414, 4.253527, 3.929665], [4.323678, 4.323713, 11.814868], [4.243552, 4.280281, 19.670562], [5.760219, -0.026012, 5.922269], [5.764735, 3.9e-05, 13.784225], [2.8902, 2.856367, 5.91623], [2.882765, 2.882539, 13.784225], [2.934005, 2.771065, 21.634986], [-0.096521, 0.042596, -0.04867], [0.0, 0.0, 7.8767], [0.155656, -0.002725, 15.756539], [2.8825, 2.8825, 7.8767], [3.03523, 2.88369, 15.761021], [0.003784, 0.157659, 3.924243], [0.0, 0.0, 11.81505], [0.16665, 0.002826, 19.684615], [2.883128, 3.038059, 3.950639], [2.8825, 2.8825, 11.81505], [3.039448, 2.89753, 19.686694], [2.857435, 5.790372, 1.96393], [2.882495, 5.764987, 9.845875], [2.946466, 5.767888, 17.728347], [0.015481, 2.929974, 1.968472], [5e-06, 2.882487, 9.845875], [0.061447, 2.88071, 17.717769], [2.885074, 0.031468, 5.929102], [2.882505, 1.3e-05, 13.784225], [5.765281, 2.912746, 5.929499], [5.764995, 2.882513, 13.784225], [5.814303, 2.910464, 21.639463], [1.258816, 1.613232, 23.65875], [1.309471, 1.570675, 31.508772], [1.296409, 1.578039, 39.633397], [4.127927, 1.23407, 23.785234], [4.191971, 1.311825, 32.104334], [4.171038, 1.293552, 40.210205], [4.387158, 1.406612, 0.042235], [1.641494, 4.512815, 23.487381], [1.573029, 4.453175, 31.508772], [1.585518, 4.466525, 39.639328], [4.512599, 4.127041, 23.834003], [4.455529, 4.194325, 32.104334], [4.473082, 4.170576, 40.210328], [4.402621, 4.337379, 0.044887], [0.307938, -0.169711, 25.734079], [0.372461, 0.032362, 33.83568], [0.358483, 0.018615, 41.943577], [2.587008, 3.048199, 25.735191], [2.510039, 2.914862, 33.83568], [2.526549, 2.893734, 41.941735], [1.268926, 1.614518, 27.962733], [1.309471, 1.570675, 36.162586], [1.317109, 1.549795, 44.256479], [4.145291, 1.26933, 27.483058], [4.191971, 1.311825, 35.567024], [4.18051, 1.294459, 43.698421], [1.609009, 4.491786, 28.024596], [1.573029, 4.453175, 36.162586], [1.592952, 4.468449, 44.201086], [4.511336, 4.141272, 27.547948], [4.455529, 4.194325, 35.567024], [4.507945, 4.135403, 43.770978], [5.542866, 5.7815, 21.629604], [5.401412, 5.739061, 29.785458], [5.392539, 5.732638, 37.893932], [5.670127, 5.670294, 46.039865], [3.247912, 2.842945, 29.787157], [3.254961, 2.850138, 37.893932], [3.202743, 2.876537, 45.976894], [0.02589, -0.001191, 23.696045], [0.0, 0.0, 31.806554], [-0.010873, -0.000835, 39.918339], [2.870799, 2.875305, 23.698902], [2.8825, 2.8825, 31.806554], [2.883384, 2.881338, 39.915713], [2.884739, 2.887339, -0.058421], [-0.021327, 0.015413, 27.761538], [0.0, 0.0, 35.864806], [-0.017816, 0.009005, 43.971843], [2.899753, 2.8772, 27.764852], [2.8825, 2.8825, 35.864806], [2.862167, 2.868924, 43.964056], [2.836109, 5.638697, 25.681079], [2.935856, 5.6947, 33.83568], [2.886293, 5.710134, 41.95693], [5.77072, 2.943041, 25.738115], [5.711644, 2.8122, 33.83568], [5.706404, 2.823755, 41.955047], [3.056708, 0.125386, 21.617699], [2.835538, 0.068534, 29.776767], [2.829144, 0.0703, 37.893932], [2.60125, 0.037364, 46.051018], [0.039072, 2.971709, 29.767714], [0.053356, 2.9528, 37.893932], [-0.075472, 3.071941, 46.031744]]}}, "run_times": ["r²SCAN relaxation of a strained layer in the DFT code, 4 runs (20 atoms): 33 to 103 s each on 16 vCPUs (Intel Xeon).", "r²SCAN bands and permittivity of a strained layer in the DFT code, 2 runs (20 atoms): 111 to 163 s each on 16 vCPUs (Intel Xeon).", "r²SCAN, HSE06, dielectric-dependent hybrid and spin–orbit levels of a strained layer in the DFT code, 2 runs (20 atoms): 91 to 217 s each on 16 vCPUs (AMD EPYC, Intel Xeon).", "r²SCAN relaxation of the superlattice (120 atoms): 535 s on 16 vCPUs (Intel Xeon)."]}